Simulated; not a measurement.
{"fragment": "BF", "formula": "BF", "covered_by": "B*, 26 in the cell, or 23.2 a nm²", "face": "Mo(110)", "about": "Part of a network of reactions for the thermal atomic layer deposition of Mo on itself. The slab was cut from the crystal at rev-vdW-DF2's lattice (a = 3.149 Å), and is 6.7 Å thick, with its lowest 50% of atoms held. In rev-vdW-DF2's tests of this slab with Cl, CO and an adatom, a finer k-mesh than the energies' moved an energy of adsorption by up to 0.03 eV (1.5%), a wider cell (where the site was the same) by 0.02 eV (0.8%), and more held layers by 0.02 eV (0.9%), where the percentages are of those energies' mean size. ", "method": "Plane-wave PAW DFT in our DFT code. rev-vdW-DF2 made the structures and vibrations, from starts that learned potentials proposed, and r²SCAN+rVV10, optB88-vdW and RPBE are single points on those structures. optB88-vdW is close kin to rev-vdW-DF2, so their agreement shows little. RPBE has no dispersion, so it binds large fragments too weakly, to the slab and to each other. A star marks what is adsorbed. Energies are electronic, with no zero-point energy unless they say so. PET-MAD ran with D3 dispersion. The slab is Mo64, with its lowest 32 atoms held, in a cell of 1.12 nm² by 25 Å, with a dipole correction. Its k-mesh is 2×2 shifted for structures and 3×3 for energies, which are extrapolated from a Gaussian smearing of 0.2 eV. Each energy had a search for lower electronic states. rev-vdW-DF2's also tested for a magnet, and the other methods have spin only where it found one. In a bond or a structure the slab's atoms are marked (s) and the layer's (l), and z is from the slab's highest atom under the layer alone. Atoms count as bonded within 1.22 times the sum of their covalent radii plus 0.1 Å, and hollows of different stacking aren't told apart. Wavenumbers are with the slab held still, so by the reduced mass the stretch of a bond to one of its atoms is too low, by up to about half where that atom is much the lighter. The layer is held still too, so the stretch of a heavy atom's bond to one of its light atoms can be several times too low. The layer serves as the surface. Its atoms stay near their places in the lowest arrangement found in which all touch the slab, and none of the slab's moves by over about 1.8 Å. Each energy is taken against that layer alone. Whatever the equation names is added to the whole layer. Whether such a layer would form, or last at a process's temperature, isn't tested here.", "the_layer_alone_in_rev-vdW-DF2": {"copies_by_their_bonds": {"B to 3 Mo": 22, "B to 4 Mo": 4}, "contacts_of_bonding_length_between_copies": {"B–B": 40}}, "known_errors": ["Against 9 binding energies of H, O and small molecules on Ru, Rh and Ir, derived from measurements, the mean absolute error was 0.33 eV (29% of the mean size) in rev-vdW-DF2, 0.49 (43%) in r²SCAN+rVV10, 0.33 (29%) in optB88-vdW and 0.29 (25%) in RPBE. In rev-vdW-DF2, all of them were too strong. RPBE's error is mostly that of NH₃ and two alkanes, which it binds too weakly or not at all. In rev-vdW-DF2, 7 differences between them of over 0.2 eV (0.61 on average) were 25% off, and 100% had the right sign. So rev-vdW-DF2 missed our pass mark (0.2 eV and 25%, with differences under 50% off and 85% right in sign). Trends between faces are barely tested. No measured case had a halogen, a precursor or a large ligand, or was on Mo or a compound.", "That check is of clean faces. Among spectators only two values were checked, water's binding among O on Ru and CO's barrier to burning among O on Rh (with 0.44 of a layer, against the measured 0.5), and the mean absolute error was 0.18 eV (20% of the mean size) in rev-vdW-DF2, 0.33 (37%) in r²SCAN+rVV10, 0.18 (21%) in optB88-vdW and 0.27 (30%) in RPBE. These are too few for a pass.", "A lower arrangement may exist. A fragment that is no step's reactant has seldom had such a start.", "Of 161 random states and tops on covered faces, a search twice as long from another seed found one lower by over 0.1 eV for 29 (18%), by 1.12 eV at most, and only a higher one for 25. It found one for 1 of the 2 that had none.", "In 14 random cases with no spin in the narrower cells, VASP's r²SCAN+rVV10 gave the saddles' heights over their two ends within 0.008 eV of this program's on average (1.0% of their mean size), and 0.04 eV at worst."], "search": "The learned potential PET-MAD relaxed 40 starts, and then 16 changes to the lowest. Another learned potential relaxed the lowest again, with more starts. DFT relaxed 3 of the proposed structures.", "reaction": "BH3(g) + HF(g) → BF* + 2 H2(g)", "its_energy_eV": {"covered": {"rev-vdW-DF2": -2.97, "r²SCAN+rVV10": -3.1, "optB88-vdW": -2.81, "RPBE": -2.64, "range": "0.46 eV, 16% of their mean size (0.29 eV without RPBE)", "signs": "agree"}, "clean": {"rev-vdW-DF2": -2.63, "r²SCAN+rVV10": -2.74, "optB88-vdW": -2.57, "RPBE": -2.25}}, "rise_from_the_clean_face_eV": {"rev-vdW-DF2": -0.34, "r²SCAN+rVV10": -0.36, "optB88-vdW": -0.24, "RPBE": -0.39, "range": "0.15 eV, 45% of their mean size (0.12 eV without RPBE)", "signs": "agree"}, "in_rev-vdW-DF2": {"bonded": "B to 6 B and 1 Mo", "bonded_on_the_clean_face": "B to 4 Mo", "bonds_to_the_slab_Å": {"B1–B(l)": [1.91, 1.91, 1.96, 1.96, 1.96, 1.96], "B1–Mo(s)": [2.75]}, "own_bonds_Å": {"B1–F2": 1.35}, "bader_charge_e": 0.34, "bader_charges_e": {"B1": 1.18, "F2": -0.84}, "work_function_eV": {"the_layer_alone": 5.95, "with_it": 6.01}, "wavenumbers_cm-1": "161 169 326 341 401 1138", "structure_Å": "B1 0.00 0.00 2.43; F2 0.00 0.00 3.78; Mo(s) 0.00 0.00 -0.32; B(l) 1.57 0.75 1.55; B(l) 0.19 1.74 1.55; B(l) -0.19 -1.74 1.55; B(l) -1.58 -0.76 1.55; B(l) 1.28 -0.90 1.33; B(l) -1.28 0.90 1.33"}, "run_times": ["a search for a fragment's layers with the learned potential PET-MAD (90 atoms): 1,291 s on 16 vCPUs (AMD EPYC).", "anneals by molecular dynamics, and relaxations with a learned potential, and not DFT (90 atoms): 108 s on one shared H100.", "relaxations with a learned potential, and not DFT, 2 runs (90 to 92 atoms): 1 to 10 s each on one shared H100.", "rev-vdW-DF2 relaxation of a slab in our DFT code, 7 runs (90 to 92 atoms): 45 to 253 s each on 16 vCPUs (AMD EPYC, Intel Xeon).", "rev-vdW-DF2 single point on a slab in our DFT code, with a search for lower electronic states, 4 runs (90 to 92 atoms): 34 to 449 s each on 16 vCPUs (AMD EPYC, Intel Xeon).", "a search for a fragment's poses with the learned potential PET-MAD (92 atoms): 223 s on 16 vCPUs (Intel Xeon).", "r²SCAN+rVV10 single point on a slab in our DFT code, with a search for lower electronic states, 2 runs (90 to 92 atoms): 177 to 268 s each on 16 vCPUs (AMD EPYC, Intel Xeon).", "optB88-vdW single point on a slab in our DFT code, with a search for lower electronic states, 2 runs (90 to 92 atoms): 79 to 80 s each on 16 vCPUs (Intel Xeon).", "RPBE single point on a slab in our DFT code, with a search for lower electronic states, 2 runs (90 to 92 atoms): 77 to 146 s each on 16 vCPUs (AMD EPYC, Intel Xeon).", "rev-vdW-DF2 force constants of an adsorbate by finite differences in our DFT code (92 atoms): 202 s on 16 vCPUs (AMD EPYC)."]}